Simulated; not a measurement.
{"formula": "MgIr2Zn3", "space_group": "Cmmm", "property": "relaxed structure and formation energy", "method": {"name": "r²SCAN", "program": "our DFT code", "known_error": "On alloys and other crystals with few anions or none in our tests, it missed measured formation enthalpies by 0.05 eV per atom and volumes by 1.5% on average. Its competing phases and elements may have used any of our builds. Put on one zero, their energies agreed within 0.13 meV per atom in nine of ten, but about one magnetic run in fifty ended in another state."}, "notes": ["A learned potential took the relaxation's first steps, and DFT finished it. No distortion of lower symmetry was looked for, except any that an order of spins or orbitals brings, so the crystal may be unstable against one.", "The values with spin–orbit coupling rest on a further run, with no atom moved. All the others leave it out. In our tests on six compounds, our DFT code and VASP differed by 0.01 eV per atom on average in the coupling's effect on the formation energy.", "The hull is built from a list of measured and predicted phases of these elements, in the same method. Most of those were relaxed by a learned potential and then loosely by DFT, which in a few left the potential's cell as it was.", "In our tests the cohesive energies of 22 transition metals missed by 0.4 eV per atom on average, and a compound carries its elements' errors in proportion.", "The states at the Fermi level are averaged over about 0.1 eV.", "A label such as Zn1 counts that element's sites, in the structure's order.", "The formation energy is relative to hcp Mg, fcc Ir and hcp Zn.", "Our list of phases has no other structure of this formula, so none was compared."], "values": {"formation_energy_eV_per_atom": -0.258, "energy_above_hull_meV_per_atom": 85, "cohesive_energy_eV_per_atom": 3.65, "band_gap_eV": 0.0, "states_at_fermi_level_per_eV_per_atom": 0.24, "unenhanced_sommerfeld_coefficient_mJ_per_K2_per_mol_of_atoms": 0.56, "density_g_per_cm3": 11.71, "volume_Å3_per_atom": 14.3, "magnetic_order": "none", "formation_energy_with_spin_orbit_eV_per_atom": -0.241, "band_gap_with_spin_orbit_eV": 0.0, "states_at_fermi_level_with_spin_orbit_per_eV_per_atom": 0.26, "dimensions_of_bonding": 3, "is_polar": false, "nearest_neighbours_Å": {"Ir–Zn": 2.52, "Mg–Zn": 2.62}, "neighbours": {"Mg": "8 Zn (4 at 2.62 and 4 at 2.87 Å), 4 Ir at 2.92 Å and 2 Mg at 3.06 Å", "Ir": "8 Zn (2 at 2.52 and 6 at 2.65 Å), 2 Mg at 2.92 Å and 2 Ir at 3.06 Å", "Zn1": "4 Ir at 2.52 Å and 4 Mg at 2.62 Å", "Zn2": "6 Ir at 2.65 Å, 4 Zn (2 at 2.75 and 2 at 3.06 Å) and 2 Mg at 2.87 Å"}, "lowest_mixture_of_other_formulas": [{"formula": "Ir4Zn9", "space_group": "I4/mmm", "share_of_atoms": 0.51, "formation_energy_eV_per_atom": -0.305, "structure_is_from": "our own calculations"}, {"formula": "MgIrZn", "space_group": "Imma", "share_of_atoms": 0.441, "formation_energy_eV_per_atom": -0.384, "structure_is_by_analogy": true}, {"formula": "Mg2Ir3", "space_group": "C2/m", "share_of_atoms": 0.049, "formation_energy_eV_per_atom": -0.377, "structure_is_from": "the Materials Project"}], "energy_above_that_mixture_meV_per_atom": 85}, "structure": {"cell": {"a": 4.254, "b": 13.172, "c": 3.062}, "sites": [["Mg", "2a", 0, 0, 0], ["Ir", "4i", 0, 0.348, 0], ["Zn", "2c", 0.5, 0, 0.5], ["Zn", "4j", 0, 0.184, 0.5]], "relaxed_in": "r²SCAN", "before_relaxation": {"source": "a calculated one from the Alexandria database", "space_group": "Cmmm", "cell": {"a": 4.306, "b": 13.38, "c": 3.086}, "sites": [["Mg", "2a", 0, 0, 0], ["Ir", "4i", 0, 0.3488, 0], ["Zn", "2c", 0.5, 0, 0.5], ["Zn", "4j", 0, 0.1845, 0.5]]}}, "notes_on_the_results": {"notes": ["No lower state came from starting with parallel spins."]}, "run_times": {"relaxation_and_ground_state": ["The learned potential PET-MAD, first guess at the structure, which DFT may not use (6 atoms): 9 s on 4 vCPUs (Intel Xeon).", "Our DFT code, r²SCAN single point, 5 runs (6 atoms): from 6 s (384 k-points, spin-polarised, light settings) to 16 s (1,080 k-points) on 4 vCPUs, summing to 56 s.", "Our DFT code, r²SCAN relaxation (6 atoms, 432 k-points, 5 steps): 10 s on 4 vCPUs (AMD EPYC).", "Our DFT code, r²SCAN single point with band energies (6 atoms, 486 k-points, bands at 415 k-points): 10 s on 16 vCPUs (Intel Xeon).", "Our DFT code, r²SCAN single point with density of states (6 atoms, 256 k-points, 2,048-point k-mesh for the density of states): 9 s on 4 vCPUs (AMD EPYC).", "Our DFT code, r²SCAN+SOC single point with density of states (6 atoms, 256 k-points, 2,048-point k-mesh for the density of states): 10 s on 16 vCPUs (AMD EPYC).", "Together these used 11 vCPU-minutes."]}}